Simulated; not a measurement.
{"formula": "C3H9N9O", "space_group": "P2_1", "property": "spin–orbit splittings at the band edges", "method": {"name": "r²SCAN with spin–orbit coupling", "program": "dft", "known_error": "In our tests on 11 semiconductors with no atom heavier than tellurium, r²SCAN's split-off energies were typically 5% under the measured ones (in Carrier and Wei, arXiv:cond-mat/0403409), while its gaps are usually too narrow, and its spin splittings have had only one test against measurement (Sakano et al., arXiv:1205.3005)."}, "notes": ["The bands, and so the gap, were made self-consistent with spin–orbit coupling, with no atom moved.", "Coordinates of k are in the reciprocal axes of the conventional cell.", "The remaining notes are on the crystal's structure and ground state.", "In a crystal of molecules, the gap in r²SCAN+rVV10 was typically 35 to 45% narrower than by G₀W₀ in our tests."], "structure": {"cell": {"a": 7.231, "b": 4.614, "c": 11.276, "beta": 101.1}, "sites": [["C", "2a", 0.0929, 0, 0.2024], ["C", "2a", 0.2326, 0.4948, 0.9091], ["C", "2a", 0.2724, 0.6168, 0.5705], ["H", "2a", 0.0336, 0.3322, 0.0858], ["H", "2a", 0.1166, 0.3334, 0.4543], ["H", "2a", 0.1127, 0.2068, 0.7748], ["H", "2a", 0.1925, 0.6971, 0.3342], ["H", "2a", 0.265, 0.3294, 0.1722], ["H", "2a", 0.3492, -0.0273, 0.3125], ["H", "2a", 0.3595, 0.3127, 0.4636], ["H", "2a", 0.412, 0.2093, 0.8449], ["H", "2a", 0.485, 0.933, 0.0382], ["O", "2a", 0.2151, 0.6983, 0.9774], ["N", "2a", 0.0812, 0.3793, 0.8275], ["N", "2a", 0.1345, 0.2427, 0.1501], ["N", "2a", 0.1329, 0.7655, 0.6047], ["N", "2a", 0.2189, 0.9334, 0.6958], ["N", "2a", 0.221, 0.8707, 0.2842], ["N", "2a", 0.2465, 0.4328, 0.4743], ["N", "2a", 0.4003, 0.8906, 0.7159], ["N", "2a", 0.3958, 0.3555, 0.9095], ["N", "2a", 0.4399, 0.6892, 0.6378]], "relaxed_in": "r²SCAN+rVV10", "starting_structure": "a calculated one from the Materials Cloud three-dimensional crystals database, as copied in the data set Massive Atomic Diversity"}, "values": {"r²SCAN_gap_without_the_coupling_eV": 4.04, "r²SCAN_gap_with_the_coupling_eV": 4.04, "valence_top_at": "zone-boundary point k = (0.5, 0.5, 0)", "conduction_bottom_at": "near k = (0, 0.33, 0.5)", "valence_spin_splitting_meV": 0, "conduction_spin_splitting_meV": 0}, "ground_state": {"method": "r²SCAN+rVV10", "program": "dft", "energy_above_hull_meV_per_atom": 94, "magnetic_order": "none"}, "notes_on_the_results": {"notes": ["Without the coupling, neither edge is a threefold level that lies clear of the other bands, so no split-off energy is given.", "Spins at the valence edge: the band's two branches lie within 1 meV of each other. At the zone-boundary point k = (0.5, 0.5, 0) the level is fourfold, or nearly, so no one linear coefficient describes it.", "Spins at the conduction edge: the band's two branches lie within 1 meV of each other. The edge is a valley away from the k-points at which time reversal makes them meet, so it has no linear coefficient."]}, "run_times": {"this_property": ["r²SCAN single point (44 atoms, 30 k-points): 52 s on 4 vCPUs (Intel Xeon).", "r²SCAN single point (44 atoms, 100 k-points): 14 s on 16 vCPUs (AMD EPYC).", "r²SCAN single point with band energies, 3 runs (44 atoms, 30 k-points): from 8 s (bands at 46 k-points) to 18 s (bands at 70 k-points) on 16 vCPUs (AMD EPYC), summing to 38 s.", "r²SCAN+SOC single point with band energies (44 atoms, 30 k-points, with a search for the band edges over many further k-points): 93 s on 16 vCPUs (AMD EPYC).", "Together these used 42 vCPU-minutes."]}}